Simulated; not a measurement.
{"title": "The residual resistivity of amorphous Ir80Al20", "composition, at.%": {"Ir": 80.0, "Al": 20.0}, "series": ["The residual resistivity of amorphous Ir–Al"], "method": "The Kubo–Greenwood formula, summed by our own script on the levels and velocities of plane-wave PAW DFT in VASP 6.6.1, in r²SCAN, PBEsol and LDA, all on structures that PBEsol relaxed at 400 eV on 2×2×2 k-points. Each method has one self-consistent run on each cell, on 8 other inequivalent k-points, at 400 eV, with a Gaussian smearing of 0.1 eV and the PBE PAW datasets Al and Ir. The runs have no spin, and no moments were tried. A periodic cell conducts perfectly by itself, so each one's conductivity, as a mean over directions, was summed with an added scattering rate η of 0.1 to 0.5 eV (a Lorentzian's half width), and fitted to 1/(ρ + aη) + cη. The result is the cells' mean ρ, and the extrapolation is our own. The atoms are at rest, so it leaves out phonons, as well as grain boundaries, surfaces, spin–orbit coupling and localisation beyond the cell.", "structures found by": "Three glasses of 140 atoms in a cube were quenched on the learned potential PET-MAD-XS, which has no spin, with every mass set to 40 u. Each random packing was held at 4200 K for 4 ps, cooled to 1260 K at a fixed volume, in 20 ps, and then further at zero pressure. The learned potential PET-MAD relaxed its atoms, and PBEsol then relaxed those and its volume. That is a far faster quench than any real one, and a deposited film may be less dense, differently ordered, partly crystalline or of several phases.", "our tests": "We haven't tested the size of the glass's cell, or the speed of its quench.", "lab check": "This method missed its lab check on glasses. r²SCAN (or PBEsol, for one with moments) was off by a factor of 1.5 on average, where our limit for passing is 1.35, against the measured resistivities of 14 amorphous alloys of transition metals with Si, Al or N. It was too low for 12 of them, and sevenfold too low for the richest in Si. It also put two of Ti with Si in the wrong order, among three pairs that differ only in composition. All were of two elements, only one had N, and none had Cu, Ru, Rh, Ir, B, C, O or two transition metals.", "results": {"r²SCAN": {"the residual resistivity, in µΩ·cm": 122, "the same from each cell alone, µΩ·cm": [111, 125, 130], "the same from η of 0.2 to 0.6 eV, µΩ·cm": 121, "states at the Fermi level, per eV and atom": 0.83}, "PBEsol": {"the residual resistivity, in µΩ·cm": 118, "the same from each cell alone, µΩ·cm": [108, 121, 125], "the same from η of 0.2 to 0.6 eV, µΩ·cm": 118, "states at the Fermi level, per eV and atom": 0.89}, "LDA": {"the residual resistivity, in µΩ·cm": 117, "the same from each cell alone, µΩ·cm": [107, 120, 124], "the same from η of 0.2 to 0.6 eV, µΩ·cm": 117, "states at the Fermi level, per eV and atom": 0.89}}, "the methods' range, as % of their mean": 4, "the relaxed cells, in PBEsol": {"density, g/cm³": 18.2, "shortest and typical distance from an atom of the first element to the nearest of the second, Å": {"Al–Al": [2.62, 2.99], "Al–Ir": [2.38, 2.47], "Ir–Ir": [2.45, 2.59]}}, "the first cell": {"vectors, Å": [[12.661, 0.0, 0.0], [0.0, 12.661, 0.0], [0.0, 0.0, 12.661]], "atoms, Å": [["Al", 10.88, 7.9, 2.66], ["Al", 6.0, 9.6, 6.58], ["Al", 5.56, 1.39, 9.06], ["Al", 4.84, 6.13, 6.55], ["Al", 5.97, 5.56, 11.42], ["Al", 10.05, 1.91, 11.67], ["Al", 5.63, 8.63, 3.25], ["Al", 2.14, 9.98, 1.31], ["Al", 7.74, 11.99, 5.16], ["Al", 0.95, 4.76, 0.97], ["Al", 7.99, 3.66, 2.87], ["Al", 11.49, 11.99, 2.99], ["Al", 4.66, 10.61, 9.34], ["Al", 0.28, 6.42, 11.42], ["Al", 11.08, 3.06, 4.75], ["Al", 11.67, 9.92, 10.72], ["Al", 10.32, 9.61, 6.1], ["Al", 3.64, 7.9, 0.35], ["Al", 10.2, 10.64, 0.81], ["Al", 4.88, 12.55, 2.92], ["Al", 1.77, 9.7, 5.03], ["Al", 2.73, 0.04, 4.96], ["Al", 2.66, 0.28, 9.51], ["Al", 4.25, 3.46, 10.93], ["Al", 2.47, 1.96, 2.61], ["Al", 8.15, 2.94, 7.81], ["Al", 9.99, 5.19, 11.38], ["Al", 4.97, 3.84, 2.81], ["Ir", 2.0, 8.25, 7.24], ["Ir", 8.81, 4.95, 5.02], ["Ir", 12.29, 10.98, 5.12], ["Ir", 7.02, 6.86, 5.04], ["Ir", 6.45, 7.82, 0.68], ["Ir", 7.85, 10.13, 1.03], ["Ir", 12.14, 2.9, 0.26], ["Ir", 12.43, 8.13, 5.39], ["Ir", 2.98, 1.51, 11.92], ["Ir", 6.43, 6.57, 8.95], ["Ir", 6.25, 12.18, 0.68], ["Ir", 9.64, 7.47, 4.82], ["Ir", 1.47, 3.68, 11.4], ["Ir", 3.12, 5.84, 11.67], ["Ir", 8.09, 3.45, 11.56], ["Ir", 11.32, 6.01, 0.65], ["Ir", 0.32, 0.99, 5.25], ["Ir", 11.42, 5.54, 5.04], ["Ir", 9.34, 11.75, 9.59], ["Ir", 10.87, 0.62, 1.01], ["Ir", 6.45, 3.79, 9.53], ["Ir", 7.87, 9.4, 5.07], ["Ir", 1.29, 12.1, 3.04], ["Ir", 12.61, 11.04, 0.73], ["Ir", 6.39, 3.8, 4.91], ["Ir", 9.47, 5.85, 2.62], ["Ir", 6.12, 3.86, 0.55], ["Ir", 12.54, 3.34, 9.33], ["Ir", 6.97, 1.43, 3.53], ["Ir", 3.31, 3.7, 0.72], ["Ir", 10.12, 0.09, 4.97], ["Ir", 5.11, 12.01, 5.34], ["Ir", 11.69, 4.35, 2.63], ["Ir", 7.79, 1.73, 0.98], ["Ir", 4.63, 5.9, 1.27], ["Ir", 0.23, 9.31, 2.88], ["Ir", 9.93, 3.53, 9.61], ["Ir", 0.07, 7.86, 9.23], ["Ir", 4.91, 1.74, 1.41], ["Ir", 6.03, 1.71, 11.58], ["Ir", 12.51, 9.78, 7.56], ["Ir", 10.25, 9.22, 8.85], ["Ir", 3.66, 10.57, 3.66], ["Ir", 4.12, 5.34, 9.21], ["Ir", 8.07, 5.64, 0.34], ["Ir", 3.24, 12.27, 1.1], ["Ir", 10.88, 1.78, 6.85], ["Ir", 0.38, 6.58, 3.31], ["Ir", 9.19, 7.99, 0.43], ["Ir", 8.11, 8.2, 2.79], ["Ir", 11.68, 8.62, 0.37], ["Ir", 11.23, 12.19, 11.37], ["Ir", 4.87, 3.46, 7.28], ["Ir", 2.59, 5.38, 2.71], ["Ir", 3.97, 8.52, 5.43], ["Ir", 0.42, 1.33, 10.88], ["Ir", 2.17, 6.54, 5.17], ["Ir", 2.59, 4.89, 7.18], ["Ir", 8.8, 12.2, 2.54], ["Ir", 10.61, 7.18, 7.25], ["Ir", 6.13, 9.97, 11.76], ["Ir", 0.93, 0.82, 0.74], ["Ir", 6.3, 1.48, 6.31], ["Ir", 4.52, 8.17, 8.06], ["Ir", 3.64, 10.58, 7.07], ["Ir", 2.02, 10.19, 9.2], ["Ir", 8.43, 10.5, 7.49], ["Ir", 1.11, 3.8, 4.15], ["Ir", 2.68, 2.95, 8.98], ["Ir", 2.45, 2.43, 6.13], ["Ir", 10.56, 7.54, 10.87], ["Ir", 6.85, 9.26, 9.24], ["Ir", 3.52, 9.79, 11.42], ["Ir", 1.36, 11.77, 6.95], ["Ir", 3.84, 0.66, 7.37], ["Ir", 9.74, 1.89, 2.97], ["Ir", 10.93, 1.15, 9.36], ["Ir", 8.92, 5.99, 8.87], ["Ir", 4.69, 9.94, 1.3], ["Ir", 10.02, 10.07, 3.64], ["Ir", 1.23, 7.27, 0.94], ["Ir", 8.59, 0.46, 7.36], ["Ir", 11.47, 5.61, 9.18], ["Ir", 6.18, 11.88, 7.71], ["Ir", 8.8, 9.71, 11.09], ["Ir", 4.44, 1.88, 4.34], ["Ir", 0.13, 3.65, 6.6], ["Ir", 5.11, 7.77, 10.81], ["Ir", 10.88, 11.82, 7.39], ["Ir", 0.38, 6.21, 7.11], ["Ir", 4.67, 6.48, 3.93], ["Ir", 4.45, 12.18, 11.35], ["Ir", 6.79, 11.93, 10.24], ["Ir", 1.77, 11.74, 11.5], ["Ir", 0.1, 11.87, 9.3], ["Ir", 8.65, 2.3, 5.39], ["Ir", 1.48, 5.44, 9.48], ["Ir", 8.03, 7.87, 7.26], ["Ir", 3.64, 4.3, 4.91], ["Ir", 8.17, 1.46, 9.87], ["Ir", 1.13, 9.0, 11.54], ["Ir", 7.12, 5.07, 7.08], ["Ir", 2.79, 8.09, 2.95], ["Ir", 12.45, 1.82, 2.81], ["Ir", 6.8, 5.81, 2.66], ["Ir", 9.74, 3.72, 1.01], ["Ir", 0.72, 1.4, 7.9], ["Ir", 8.69, 12.32, 12.13], ["Ir", 10.22, 4.42, 7.14], ["Ir", 6.59, 10.89, 3.17], ["Ir", 2.69, 7.73, 9.84], ["Ir", 7.86, 7.28, 10.95]]}, "run_times": ["melting and quenching, on the learned potential PET-MAD-XS, 3 runs (140 atoms): 1,396 to 1,413 s each on 4 vCPUs (AMD EPYC).", "relaxations with the learned potential PET-MAD, and not DFT, 3 runs (140 atoms): 43 to 60 s each on 4 vCPUs (Intel Xeon).", "PBEsol relaxation, in VASP, 6 runs (140 atoms): 375 to 2,491 s each on 32 vCPUs (AMD EPYC, Intel Xeon).", "r²SCAN single point with optical matrix elements, in VASP, 3 runs (140 atoms): 1,515 to 2,713 s each on 32 vCPUs (AMD EPYC, Intel Xeon).", "PBEsol single point with optical matrix elements, in VASP, 3 runs (140 atoms): 1,086 to 1,725 s each on 32 vCPUs (AMD EPYC).", "LDA single point with optical matrix elements, in VASP, 3 runs (140 atoms): 1,074 to 1,680 s each on 32 vCPUs (AMD EPYC)."]}